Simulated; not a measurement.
{"formula": "La6GeTe5", "space_group": "C2/m", "property": "band gap", "method": {"name": "HSE06, without phonons or spin–orbit coupling", "program": "dft", "known_error": "In our tests HSE06 closed several narrow gaps, of up to 0.3 eV, and an optical one of 0.75 eV. A zero can also be false where the real crystal has a lower symmetry."}, "notes": ["The calculation keeps the crystal's symmetry, so it could miss a gap that needs orbitals or charges to order, or atoms to pair."], "structure": {"cell": {"a": 7.882, "b": 13.653, "c": 7.883, "beta": 109.39}, "sites": [["La", "4i", 0.2342, 0, 0.7591], ["La", "8j", 0.236, 0.1576, 0.2365], ["Ge", "2a", 0, 0, 0], ["Te", "2d", 0, 0.5, 0.5], ["Te", "4g", 0, 0.3344, 0], ["Te", "4h", 0, 0.1729, 0.5]], "relaxed_in": "r²SCAN+rVV10", "starting_structure": "a calculated one from the Alexandria database"}, "values": {"band_gap_eV": 0.0, "band_gap_with_spin_orbit_eV": null}, "ground_state": {"method": "r²SCAN+rVV10", "program": "dft", "energy_above_hull_meV_per_atom": 0, "band_gap_eV": 0.0, "band_gap_with_spin_orbit_eV": 0.0, "magnetic_order": "none"}, "notes_on_the_results": {"notes": ["HSE06 with spin–orbit coupling wasn't run, since so plain a metal would have no gap with it either."]}, "run_times": {"this_property": ["HSE06 single point with band energies (12 atoms, 36 k-points, bands at 8 k-points): 45 s on 16 vCPUs (AMD EPYC)."]}}